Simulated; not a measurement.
{"formula": "Li3Sb", "space_group": "P6_3/mmc", "property": "spin–orbit splittings at the band edges", "method": {"name": "r²SCAN with spin–orbit coupling", "program": "dft", "known_error": "In our tests on 11 semiconductors with no atom heavier than tellurium, r²SCAN's split-off energies were typically 5% under the measured ones (in Carrier and Wei, arXiv:cond-mat/0403409), while its gaps are usually too narrow, and its spin splittings have had only one test against measurement (Sakano et al., arXiv:1205.3005)."}, "notes": ["The bands, and so the gap, were made self-consistent with spin–orbit coupling, with no atom moved.", "The crystal has an inversion, which with time reversal keeps every level twofold, so no band's spins are split.", "The remaining notes are on the crystal's structure and ground state.", "With spin–orbit coupling a gap in r²SCAN is usually too narrow, so it needn't be nearer the real one than the gap without."], "caution": "The crystal's structure or ground state is in some doubt; see the notes after the results.", "structure": {"cell": {"a": 4.679, "c": 8.329}, "sites": [["Li", "2b", 0, 0, 0.25], ["Li", "4f", "1/3", "2/3", 0.5877], ["Sb", "2c", "1/3", "2/3", 0.25]], "relaxed_in": "r²SCAN", "starting_structure": "a measured one from the Crystallography Open Database"}, "values": {"r²SCAN_gap_without_the_coupling_eV": 0.86, "r²SCAN_gap_with_the_coupling_eV": 0.66, "valence_top_at": "Γ", "conduction_bottom_at": "K", "valence_spin_splitting_meV": 0, "valence_spin_splitting_coefficient_α_eV_Å": 0, "conduction_spin_splitting_meV": 0, "conduction_spin_splitting_coefficient_α_eV_Å": 0}, "measured": ["Measured: band gap 1.0 eV (α, Na3As type, thermal gap, approximate).", "Measured: band gap 1.0 eV (hexagonal, n-type)."], "ground_state": {"method": "r²SCAN", "program": "dft", "energy_above_hull_meV_per_atom": 0, "magnetic_order": "none"}, "notes_on_the_results": {"notes": ["Without the coupling, neither edge is a threefold level that lies clear of the other bands, so no split-off energy is given.", "The remaining notes are on the crystal's structure and ground state.", "Without spin–orbit coupling, a narrow gap in r²SCAN of a compound of Sb, Te, Hg or Tl can be too wide as well as too narrow."]}, "run_times": {"this_property": ["r²SCAN+SOC single point with band energies (8 atoms, 144 k-points, with a search for the band edges over many further k-points): 6 s on 16 vCPUs (AMD EPYC)."]}}